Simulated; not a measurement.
{"formula": "VPd6Cu5", "space_group": "Cmmm", "property": "magnetic ground state among collinear orders", "method": {"name": "r²SCAN", "program": "dft", "known_error": "On metals of V to Ni other than oxides and halides in our tests, it told rightly whether a magnet has a net moment or is an antiferromagnet in 82 of 96, made strong magnets' net moments 14% too large on average, and gave moments to 13 of 22 that have no magnetic order. Its competing phases and elements may have used any of our builds. Put on one zero, their energies agreed within 0.13 meV per atom in nine of ten, but about one magnetic run in fifty ended in another state."}, "notes": ["The moments are spins alone, and a site's is that within a sphere whose radius is about 0.4 of its atom's shortest bond.", "Plain r²SCAN's moments in the antiferromagnetic metals that we tested were about right where the measured ones are large, but 1 to 2 μB too high where those are about 2 μB or less. Plain r²SCAN also gives moments, small or large, to many metals that have no magnetic order."], "caution": "Some of these results are doubtful; see the notes after them.", "structure": {"cell": {"a": 3.985, "b": 11.954, "c": 6.762}, "sites": [["V", "2a", 0, 0, 0], ["Pd", "4l", 0, 0.5, 0.2472], ["Pd", "8n", 0, 0.1663, 0.2506], ["Cu", "2d", 0, 0, 0.5], ["Cu", "4i", 0, 0.332, 0], ["Cu", "4j", 0, 0.3349, 0.5]], "relaxed_in": "r²SCAN", "starting_structure": "a calculated one from the Alexandria database"}, "values": {"magnetic_order": "antiferromagnetic", "kind_of_order_is_decided_in_this_method": true, "net_moment_μB_per_formula_unit": 0.0, "site_moments_μB": {"V": [1.38, -1.38]}, "list_of_orders": [{"order": "the ground state's order (spins opposed in all of the V–V pairs at 3.97 Å, half at 6.27 Å and all at 6.81 Å)", "energy_meV_per_magnetic_atom": -31}, {"order": "spins opposed in all of the V–V pairs at 3.97 Å, half at 6.27 Å and none at 6.81 Å", "energy_meV_per_magnetic_atom": -21}, {"order": "spins opposed in none of the V–V pairs at 3.97 Å, all at 6.27 Å and all at 6.81 Å", "energy_meV_per_magnetic_atom": -19.1}, {"order": "spins opposed in none of the V–V pairs at 3.97 Å, none at 6.27 Å and all at 6.81 Å", "energy_meV_per_magnetic_atom": -9.2}, {"order": "parallel spins", "energy_meV_per_magnetic_atom": 0}]}, "ground_state": {"method": "r²SCAN", "program": "dft", "energy_above_hull_meV_per_atom": 0}, "notes_on_the_results": {"notes": ["By their coarse meshes of k-points, the list's energies can be several meV off.", "Spins are opposed in all of the V–V pairs at 3.98 Å. The spins form alternating (111) layers, 3.3 Å apart.", "This is the lowest state found from seven collinear starts. The list's distances and energies, per V, are from rougher runs with fewer k-points, on the structure relaxed from parallel spins. With the two compared states relaxed and with the full k-points, this state lies 31 meV per V below parallel spins. The list leaves out further states, from +11.2 up."]}}